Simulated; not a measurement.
{"formula": "Zn4InSe5", "space_group": "R3m", "property": "electric field gradients and quadrupole couplings", "method": {"name": "r²SCAN+rVV10", "program": "dft", "known_error": "In our tests on 74 crystals, none a known magnet or with a U, 83 quadrupole couplings lay typically 10% from the measured ones, but small ones can be far off, and in four salts with nearly degenerate d orbitals Fe's Mössbauer splittings were mostly 1.6 to 3 times too large."}, "notes": ["The gradients are for atoms at rest. Vzz is the tensor's principal value of largest size. A coupling is the size of eQVzz/h, for the isotope's tabulated quadrupole moment Q (Stone, IAEA, INDC(NDS)-0833, 2021). A site's number counts its element's sites in the structure's order.", "Spin–orbit coupling is left out, which can move the gradients at and beside In. In our tests it moved some heavy elements' by next to nothing, and Bi's in Bi₂Se₃ by over half.", "The gradients are those of the magnetic state, whose order, uneven filling of the orbitals or slight distortion can give a site a gradient or an asymmetry that the structure's symmetry forbids. Where it makes a site's atoms differ, the largest is given. An NQR line leaves out the hyperfine field of that order, which would split it."], "caution": "The crystal's structure or ground state is in some doubt; see the notes after the results.", "values": {"sites": {"Zn1": {"Vzz_1e21_V_per_m2": 1.87, "asymmetry": 0.0, "isotope": "67Zn", "quadrupole_coupling_size_MHz": 5.52, "highest_NQR_line_MHz": 1.66}, "Zn2": {"Vzz_1e21_V_per_m2": 0.23, "asymmetry": 0.0, "isotope": "67Zn", "quadrupole_coupling_size_MHz": 0.688, "highest_NQR_line_MHz": 0.206}, "Zn3": {"Vzz_1e21_V_per_m2": 0.48, "asymmetry": 0.0, "isotope": "67Zn", "quadrupole_coupling_size_MHz": 1.41, "highest_NQR_line_MHz": 0.424}, "Zn4": {"Vzz_1e21_V_per_m2": 0.45, "asymmetry": 0.0, "isotope": "67Zn", "quadrupole_coupling_size_MHz": 1.34, "highest_NQR_line_MHz": 0.401}, "In": {"Vzz_1e21_V_per_m2": -5.85, "asymmetry": 0.0, "Vzz_axis": "along c (towards a neighbouring Se)", "isotope": "115In", "quadrupole_coupling_size_MHz": 109, "highest_NQR_line_MHz": 18.2}, "Se1": {"Vzz_1e21_V_per_m2": -0.62, "asymmetry": 0.0}, "Se2": {"Vzz_1e21_V_per_m2": -1.37, "asymmetry": 0.0}, "Se3": {"Vzz_1e21_V_per_m2": 3.9, "asymmetry": 0.0}, "Se4": {"Vzz_1e21_V_per_m2": -1.43, "asymmetry": 0.0}, "Se5": {"Vzz_1e21_V_per_m2": 8.41, "asymmetry": 0.0}}}, "structure": {"cell": {"a": 4.016, "c": 52.073}, "sites": [["Zn", "3a", 0, 0, 0], ["Zn", "3a", 0, 0, 0.1866], ["Zn", "3a", 0, 0, 0.3955], ["Zn", "3a", 0, 0, 0.7911], ["In", "3a", 0, 0, 0.5918], ["Se", "3a", 0, 0, 0.1395], ["Se", "3a", 0, 0, 0.3482], ["Se", "3a", 0, 0, 0.5354], ["Se", "3a", 0, 0, 0.7439], ["Se", "3a", 0, 0, 0.9526]], "relaxed_in": "r²SCAN+rVV10", "starting_structure": "a calculated one from the Alexandria database"}, "ground_state": {"method": "r²SCAN+rVV10", "program": "dft", "energy_above_hull_meV_per_atom": 109, "magnetic_order": "antiferromagnetic", "kind_of_order_is_decided_in_this_method": false}, "notes_on_the_results": {"notes": ["By Löwdin's projections, In's p orbital along the axis of Vzz holds 0.56 electrons, and the two across it 0.42 each on average. These counts move charge from anions to cations, so they compare only between sites with like neighbours, and to about 0.03 electron. In our tests an imbalance of under 0.2 electron followed the gradient poorly.", "At Zn1, Zn2, Zn3, Zn4, Se1, Se2, Se3, Se4 and Se5, a coarser mesh of k-points may change the gradient by up to a quarter, or by 0.04 × 10²¹ V/m² where it is small.", "The remaining notes are on the crystal's structure and ground state.", "The magnetic order is undecided, since the lowest states are too close to rank with confidence. DFT often gives a metal weak moments that the real one lacks, so this one's may not be real."]}, "run_times": {"this_property": ["r²SCAN+rVV10 single point with electric field gradients, 2 runs (20 atoms, spin-polarised): 5.3 min (256 k-points) and 6.8 min (529 k-points) on 16 vCPUs (Intel Xeon).", "r²SCAN+rVV10 single point (20 atoms, 256 k-points, spin-polarised): 2.6 min on 16 vCPUs (AMD EPYC).", "Together these used 3.9 vCPU-hours."]}}